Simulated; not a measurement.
{"formula": "RhCu5", "space_group": "C2/m", "property": "orbital make-up of the electronic states", "method": {"name": "r²SCAN, with Löwdin's projections of the states", "program": "our DFT code", "known_error": "In our tests on 61 crystals, our DFT code and VASP agreed within 0.05 eV on a centre and 1 point on a share nine times in ten, but another choice of orbitals often changes a share by 10 to 60% of itself, and typically moves a centre by 0.1 eV, or by 0.3 for an early metal's d and 0.7 for a metal's p."}, "notes": ["Our DFT code projects the states on free atoms' orbitals, made orthogonal by Löwdin's method, and our own script averages over energy, so counts and shares are approximate.", "A shell's centre is the mean energy of the middle 80% of its filled states, over all its element's atoms, and its marks are the means around their 10% and 90% points. Its count includes its share of the bonds, so a formally empty shell has one too.", "Energies are from the Fermi level, and states are counted down to −12 eV. A shell may have gaps between its marks, so its centre is a mean and needn't be a level. Weight in a distant band can pull a mark far out, and the centre too.", "Densities of states are of both spins, and are converged to about 5%, except beside narrow peaks and in dips. Those at the Fermi level are averaged over about 0.1 eV, so beside a steep edge they take in its tail.", "The rest of the states lies in shells that aren't named, such as most elements' outer s, or in no orbital, as between the atoms. Most metals' empty p shells aren't projected on, so their neighbours' counts and shares take in part of that weight."], "values": {"filled_shells": {"Rh 4d": {"electrons_per_atom": 8.7, "centre_eV": -2.17, "lower_mark_eV": -4.8, "upper_mark_eV": -0.4}, "Cu 3d": {"electrons_per_atom": 9.8, "centre_eV": -2.74, "lower_mark_eV": -4.3, "upper_mark_eV": -1.3}}, "states_at_the_fermi_level_per_eV_per_atom": 0.41, "mean_states_per_eV_per_atom_in_ranges_from_the_fermi_level": {"−1.5 to 0 eV": 1.19, "−0.3 to 0 eV": 0.64, "0 to 0.3 eV": 0.34, "0 to 1.5 eV": 0.29}, "shares_at_the_fermi_level_percent": {"Rh 4d": 36, "Cu 3d": 31, "the rest": 33}, "states_at_the_fermi_level_per_eV_per_atom_of_its_element": {"Rh 4d": 0.88, "Cu 3d": 0.15}}, "structure": {"cell": {"a": 7.998, "b": 3.654, "c": 5.119, "beta": 107.07}, "sites": [["Rh", "2a", 0, 0, 0], ["Cu", "2c", 0, 0, 0.5], ["Cu", "4i", 0.3301, 0, 0.6623], ["Cu", "4i", 0.3342, 0, 0.1722]], "relaxed_in": "r²SCAN", "starting_structure": "a calculated one from the Alexandria database"}, "ground_state": {"method": "r²SCAN", "program": "our DFT code", "energy_above_hull_meV_per_atom": 15, "magnetic_order": "none"}, "notes_on_the_results": {"notes": ["Within 1.5 eV of the Fermi level the density of states, per eV and atom and averaged over about 0.1 eV, is highest (1.93) at the lower end of that range. Within 1.5 eV of the Fermi level it is lowest (0.24) at +1.15 eV."]}, "run_times": {"this_property": ["Our DFT code, r²SCAN single point with density of states (6 atoms, 847 k-points, 5,600-point k-mesh for the density of states): 26 s on 16 vCPUs (AMD EPYC)."]}}